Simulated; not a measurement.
{"property": "adsorption energy", "adsorbate": "AlCl3", "adsorbate_name": "aluminium trichloride", "adsorbate_formula": "AlCl3", "surface": "bare tetragonal W₂N(001), of the β-Mo₂N type", "series": ["Adsorption of the methylaluminium chlorides on bare tetragonal W₂N(001), of the β-Mo₂N type, changing the number of Cl", "Adsorption of compounds of Al on bare tetragonal W₂N(001), of the β-Mo₂N type, changing the ligands", "Adsorption of AlCl3 on the bare (100) faces of cubic nitrides and carbides, changing the compound"], "definition": "The energy of the slab with one adsorbate, less those of the relaxed clean slab and the free adsorbate, so that a negative one means binding. It has no zero-point, thermal or spin–orbit term.", "method": "Plane-wave PAW DFT, with a dipole correction and Gaussian smearing of 0.2 eV, extrapolated to none. r²SCAN+rVV10 relaxed the slabs at a cutoff of 570 eV with a shifted 2×2 mesh, and their energies are single points with a Γ-centred 3×3 mesh. rev-vdW-DF2 and vdW-DF2 each relaxed the lowest structure and its references again, with no search of its own (so a looser form may be lower in it) and with the slab scaled to its own lattice, at 510 eV (570 for vdW-DF2). The free adsorbate is in a box, at Γ with 0.01 eV of smearing. The DFT code's cutoffs are the middle of a smooth edge, and its single points have its search for lower electronic states. The slab's runs have no spin.", "slab": "The slab was cut from the bulk crystal, with 4 atomic layers. The lowest 2 are held at the bulk's places. The best arrangements from annealing with the learned potential PET-MAD-S were at most 0.01 eV lower in DFT. Its cell has 64 W and 32 N, and one adsorbate on one side, which is 0.68 per nm².", "search": "The learned potential PET-MAD with D3 and another learned potential proposed poses from 208 starts and 48 further moves. DFT took a few steps in 13 trials, and went on to relax 5. The search was for the whole molecule, and didn't look for its reactions, whose products may lie much lower. Starts were put in contact, so a barrier may lie between the gas and a structure here.", "known_errors": "Against 5 measured energies of small molecules on RuO₂, IrO₂ and TiN, r²SCAN+rVV10 failed our check. It missed them by 0.47 eV on average (41% of their mean), mostly binding too strongly. The other methods' errors in the energies were 31% in rev-vdW-DF2, 17% in vdW-DF2 and 36% in RPBE. None of those adsorbates had Al or Cl. Against the RPA on its own structures, on Cu, Ru, Mo and TiN, r²SCAN+rVV10 bound molecules more strongly by 0.42 eV on average (44%, in 38 cases), and atoms and radicals by 0.45 eV (12%, in 17). rev-vdW-DF2 did so by 21% and 13%. In 70 random cases, two searches that were at least as thorough as this one differed by over 0.05 eV in five (by up to 1.2 eV, or about 50%), and in a sixth only one of them found a minimum with the molecule whole. So a lower structure is missed in a few per cent or more. In 25 cases, 1.3 to 2 times the area moved the energy by 0.02 eV on average (1%), and 0.19 at most. On ten metallic faces two more held layers moved CO's and O's energies by 0.06 eV on average (2%), and by 0.13 at most.", "notes": ["This ordered crystal is a model of the cubic phase, whose N atoms are disordered.", "The energies count from a single molecule, but its vapour can be largely dimers or larger clusters, from which it would bind less strongly.", "The energies here count from a higher, metastable form."], "adsorption_energy_eV": {"r²SCAN+rVV10": -3.77, "rev-vdW-DF2": -3.39, "vdW-DF2": null}, "why_null": {"vdW-DF2": "It didn't keep this form in that functional. It is split into AlCl2 (bonded to the surface's W) and Cl (bonded to the surface's W). Within the adsorbate 1 Al–Cl bond opened."}, "agreement": "The 2 functionals agree on the sign. They span 0.38 eV, or 10% of r²SCAN+rVV10's value.", "the_same_from_half_of_Al2Cl6_eV": {"r²SCAN+rVV10": -3.06, "rev-vdW-DF2": -2.76, "vdW-DF2": null}, "lower_product_from_another_start": {"about": "So in r²SCAN+rVV10 the whole adsorbate is at best metastable. The barrier to this wasn't calculated and may be high, and other products may lie lower.", "binding": "It is split into AlCl2 (bonded to the surface's W) and Cl (bonded to the surface's W). Within the adsorbate 1 Al–Cl bond opened.", "energy_from_the_same_zero_eV": {"r²SCAN+rVV10": -3.99, "rev-vdW-DF2": -3.57, "vdW-DF2": -2.66}}, "log10_of_the_desorption_rate_per_s": {"about": "Only an estimate, which takes the binding energy for the barrier. Its prefactor of 1e16 per second is assumed, and could be off by two or three powers of ten. Each 0.1 eV of error in the energy is about another, and r²SCAN+rVV10 mostly binds too strongly, so the true rate is probably higher, and may lie outside the range. A reaction may come first.", "150 °C": {"r²SCAN+rVV10": -29, "range_over_the_functionals": [-29, -24]}, "300 °C": {"r²SCAN+rVV10": -17, "range_over_the_functionals": [-17, -14]}}, "in_r²SCAN+rVV10": {"geometry": {"about": "A bond here is a distance within 0.4 Å of the sum of two covalent radii, or 0.3 Å with H.", "binding": "3 of its Cl are each bonded to 1 W of the surface; its Al is bonded to 4 W of the surface.", "bonds_to_the_surface": {"adsorbate Cl (which had bonds to 1 Al) to surface W (which had 3 N among its neighbours)": {"ang": [2.48], "bond_index_ICOBI": [0.46]}, "adsorbate Al (which had bonds to 3 Cl) to surface W (which had 3 N among its neighbours)": {"ang": [2.69, 2.73], "bond_index_ICOBI": [0.48, 0.27]}, "adsorbate Cl (which had bonds to 1 Al) to surface W (which had 2 N among its neighbours)": {"ang": [2.54, 2.54], "bond_index_ICOBI": [0.38, 0.38]}, "adsorbate Al (which had bonds to 3 Cl) to surface W (which had 2 N among its neighbours)": {"ang": [2.82, 2.82], "bond_index_ICOBI": [0.21, 0.21]}}, "height_of_its_lowest_Al_over_the_outermost_N_and_W_ang": 1.66, "its_most_changed_bonds_free_and_adsorbed_ang": {"Al–Cl": [[2.066, 2.383], [2.066, 2.358], [2.066, 2.357]]}, "angles_free_and_adsorbed_deg": {"at its bonded Al": [[120.0, 120.0, 120.0], [86.1, 86.1, 144.4]]}, "largest_move_in_the_slab_but_for_H_ang": {"N": 0.13}, "shortest_distance_to_its_periodic_images_ang": 8.87}, "parts_of_the_energy_eV": {"straining_the_slab": 0.37, "straining_the_adsorbate": 3.37, "joining_the_two_in_those_shapes": -7.51}, "rVV10's_term_within_the_whole_eV": -0.6, "bader_charges_e": {"net_on_the_adsorbate's_atoms": -0.33, "at_its_closest_bonds_before_and_after": {"adsorbate Cl (which had bonds to 1 Al)": [-0.81, -0.74], "surface W (which had 3 N among its neighbours)": [1.0, 0.9], "adsorbate Al (which had bonds to 3 Cl)": [2.44, 1.93], "surface W (which had 2 N among its neighbours)": [0.65, 0.78]}}, "dipole_of_the_free_adsorbate_debye": 0.0, "work_function_clean_and_covered_eV": [3.88, 4.24], "d_band_centre_of_the_clean_site_from_the_fermi_level_eV": {"W": -0.34}, "vibrations": {"about": "Harmonic and unscaled. The slab is fixed but for atoms bonded to the adsorbate (unless 6.5 or more times as heavy as their partner), so some modes are partly the slab's. The zero-point change is with all of it fixed. The adsorbed list has only modes with over 12% of their kinetic energy on the adsorbate. Modes against the surface are rough, and those under 100 cm⁻¹ aren't listed.", "free_per_cm": [626, 624, 385, 200, 146, 145], "adsorbed_per_cm": [345, 325, 278, 232, 218, 211, 194, 189, 179, 145, 141, 122, 120, 100], "change_of_zero_point_energy_on_adsorption_eV": 0.01}, "other_relaxed_structures": [{"binding": "3 of its Cl are each bonded to 1 W of the surface; its Al is bonded to 4 W of the surface.", "closest_bonds": ["adsorbate Cl (which had bonds to 1 Al) to surface W (which had 2 N among its neighbours), 2.49 Å", "adsorbate Al (which had bonds to 3 Cl) to surface W (which had 3 N among its neighbours), 2.71 Å"], "energy_from_the_same_zero_eV": -3.74}, {"binding": "Its Al is bonded to 1 W of the surface; 2 of its Cl are each bonded to 1 W of the surface.", "closest_bonds": ["adsorbate Al (which had bonds to 3 Cl) to surface W (which had 2 N among its neighbours), 2.62 Å", "adsorbate Cl (which had bonds to 1 Al) to surface W (which had 3 N among its neighbours), 2.50 Å"], "energy_from_the_same_zero_eV": -3.59}], "structure": {"about": "In Å, from the slab's nearest atom, with z along the outward normal.", "cell_ang": [[12.103, 0.0, 0.0], [0.0, 12.103, 0.0], [0.0, 0.0, 27.0]], "adsorbate": ["Al 1.50 -1.49 1.73", "Cl 3.13 0.05 2.45", "Cl -0.04 -3.13 2.45", "Cl -0.10 0.11 2.48"], "nearest_atoms_of_the_slab": ["W 0.00 0.00 0.00", "W -0.03 -3.01 -0.09", "W 3.02 0.04 -0.09", "W 2.95 -2.94 -0.02", "N 1.50 -4.58 0.13", "N 4.58 -1.50 0.13", "N -1.61 -1.49 0.12", "N 1.50 1.61 0.12", "W 1.48 -1.47 -1.80", "W 6.09 0.05 -0.06", "W -0.05 -6.08 -0.06"]}}, "as_the_other_functionals_relaxed_it": {"rev-vdW-DF2": {"lattice_longer_by_percent": 0.4, "bond_from_its_Cl_to_W_ang": 2.49}}, "orbital_levels_from_the_vacuum_eV": {"about": "An empty level within 1.2 eV of the vacuum is left out.", "r²SCAN+rVV10": {"free_adsorbate": {"highest_filled": -8.32, "lowest_empty": -1.8}}}, "runs_below": "They are those on the slab with its adsorbate, and any that ran out of memory. The references' had like inputs, and are left out with their warnings. The first steps were stopped after six on purpose, which the DFT code can call a failure.", "run_times": ["relaxations with a learned potential, and not DFT (100 atoms): 18 s on one shared H100.", "search for poses with the learned potential PET-MAD-S 1.6.0 and D3 (100 atoms): 628 s on 16 vCPUs (Intel Xeon).", "r²SCAN+rVV10 first steps from several poses in the DFT code, 4 runs (100 atoms): 495 to 1,388 s each on 8 vCPUs (AMD EPYC).", "r²SCAN+rVV10 relaxation, 3 runs (100 atoms): 179 to 549 s each on 8 vCPUs (AMD EPYC).", "r²SCAN+rVV10 forces at displaced structures, for vibrations, in the DFT code (100 atoms): 4,816 s on 8 vCPUs (AMD EPYC).", "r²SCAN+rVV10 single point, 4 runs (100 atoms): 564 to 679 s each on 16 vCPUs (AMD EPYC, Intel Xeon).", "rev-vdW-DF2 relaxation, 2 runs (100 atoms): 242 to 281 s each on 8 vCPUs (AMD EPYC).", "rev-vdW-DF2 single point, 2 runs (100 atoms): 68 to 237 s each on 16 vCPUs (AMD EPYC, Intel Xeon).", "vdW-DF2 relaxation, 2 runs (100 atoms): 682 to 715 s each on 8 vCPUs (AMD EPYC).", "vdW-DF2 single point, 2 runs (100 atoms): 128 to 212 s each on 16 vCPUs (Intel Xeon)."]}